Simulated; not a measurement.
{"formula": "Cu6Se2S", "space_group": "C2/m", "property": "relaxed structure and formation energy", "method": {"name": "r²SCAN", "program": "dft", "known_error": "On compounds other than oxides and halides in our tests, it missed measured formation enthalpies by 0.06 eV per atom and volumes by 1.6% on average. Its competing phases and elements may have used any of our builds. Put on one zero, their energies agreed within 0.13 meV per atom in nine of ten, but about one magnetic run in fifty ended in another state."}, "notes": ["A learned potential took the relaxation's first steps, and DFT finished it. No distortion of lower symmetry was looked for, except any that an order of spins or orbitals brings, so the crystal may be unstable against one.", "The hull is built from a list of measured and predicted phases of these elements, in the same method. Most of those were relaxed by a learned potential and then loosely by DFT, which in a few left the potential's cell as it was.", "In our tests the cohesive energies of 22 transition metals missed by 0.4 eV per atom on average, and a compound carries its elements' errors in proportion.", "A label such as Cu1 counts that element's sites, in the structure's order.", "The formation energy is relative to fcc Cu, trigonal Se and orthorhombic S₈.", "Our list of phases has no other structure of this formula, so none was compared.", "r²SCAN puts Cu's and Ag's filled d levels too high, so such a compound's gap is typically 0.6 to 1.1 eV too narrow, and can close."], "caution": "Some of these results are doubtful; see the notes after them.", "values": {"formation_energy_eV_per_atom": -0.095, "energy_above_hull_meV_per_atom": 86, "cohesive_energy_eV_per_atom": 3.58, "band_gap_eV": 0.0, "states_at_fermi_level_per_eV_per_atom": 0.11, "unenhanced_sommerfeld_coefficient_mJ_per_K2_per_mol_of_atoms": 0.26, "density_g_per_cm3": 6.11, "volume_Å3_per_atom": 17.24, "magnetic_order": "none", "dimensions_of_bonding": 3, "is_polar": false, "nearest_neighbours_Å": {"Cu–S": 2.21, "Cu–Se": 2.33}, "neighbours": {"Cu1": "1 S at 2.21 Å, 2 Se at 2.33 and 2.66 Å and 5 Cu (1 at 2.59, 2 at 2.66 and 2 at 2.69 Å)", "Cu2": "2 Se at 2.40 Å and 8 Cu at 2.57 to 2.79 Å [1 more Se at 3.11 Å]", "Cu3": "2 S at 2.36 Å, 1 Se at 2.40 Å and 6 Cu at 2.64 to 2.79 Å", "Se": "5 Cu (1 at 2.33, 3 at 2.40 and 1 at 2.66 Å)", "S": "6 Cu (2 at 2.21 and 4 at 2.36 Å)"}, "lowest_mixture_of_other_formulas": [{"formula": "Cu3Se2", "space_group": "P-42_1m", "share_of_atoms": 0.556, "formation_energy_eV_per_atom": -0.191, "structure_is_from": "the Materials Project"}, {"formula": "Cu3S2", "space_group": "P-42_1m", "share_of_atoms": 0.278, "formation_energy_eV_per_atom": -0.267, "structure_is_by_analogy": true}, {"formula": "Cu", "share_of_atoms": 0.167}], "energy_above_that_mixture_meV_per_atom": 86}, "structure": {"cell": {"a": 12.662, "b": 3.872, "c": 7.375, "beta": 120.85}, "sites": [["Cu", "4i", 0.0571, 0, 0.3377], ["Cu", "4i", 0.2835, 0, 0.4266], ["Cu", "4i", 0.3819, 0, 0.8398], ["Se", "4i", 0.1648, 0, 0.7052], ["S", "2a", 0, 0, 0]], "relaxed_in": "r²SCAN", "before_relaxation": {"source": "a calculated one from the Alexandria database", "space_group": "C2/m", "cell": {"a": 12.811, "b": 3.898, "c": 7.52, "beta": 121.41}, "sites": [["Cu", "4i", 0.0559, 0, 0.3343], ["Cu", "4i", 0.2836, 0, 0.4257], ["Cu", "4i", 0.381, 0, 0.84], ["Se", "4i", 0.1625, 0, 0.7007], ["S", "2a", 0, 0, 0]]}}, "notes_on_the_results": {"notes": ["The states at the Fermi level are averaged over about 0.1 eV. Its bands overlap so little that this average may be what gives it most of them, so they and the Sommerfeld coefficient are only rough.", "Through its 2 Se and 1 S, Cu1 shares an edge with 1 Cu, and corners with 11 Cu (Cu–S/Se–Cu 69 to 180°). Through its 2 Se, Cu2 shares corners with 8 Cu (Cu–Se–Cu 69 to 116°). Through its 1 Se and 2 S, Cu3 shares an edge with 1 Cu, and corners with 12 Cu (Cu–S/Se–Cu 71 to 180°).", "No lower state came from starting with parallel spins.", "It has no gap, as the valence and conduction bands overlap, by at least 0.06 eV."]}, "run_times": {"relaxation_and_ground_state": ["The learned potential PET-MAD, first guess at the structure, which DFT may not use (9 atoms): 13 s on 4 vCPUs (AMD EPYC).", "r²SCAN single point, 2 runs (9 atoms): 14 s (60 k-points, spin-polarised) and 17 s (225 k-points, light settings) on 4 vCPUs (Intel Xeon).", "r²SCAN single point, 3 runs (9 atoms): from 5 s (225 k-points, spin-polarised, light settings) to 19 s (640 k-points) on 16 vCPUs, summing to 35 s.", "r²SCAN relaxation (9 atoms, 240 k-points, 6 steps): 22 s on 16 vCPUs (Intel Xeon).", "r²SCAN single point with band energies, 3 runs (9 atoms, 288 k-points): from 17 s (bands at 422 k-points) to 29 s (bands at 717 k-points) on 16 vCPUs (Intel Xeon), summing to 72 s.", "r²SCAN single point with band energies, 2 runs (9 atoms, 288 k-points): 34 s (bands at 44 k-points) and 38 s (bands at 15 k-points) on 4 vCPUs (Intel Xeon).", "Together these used 42 vCPU-minutes."]}}